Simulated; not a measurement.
{"formula": "La3Pd7Ge2", "space_group": "I4/mmm", "property": "Bader charges", "method": {"name": "r²SCAN, with Bader's analysis of the density", "program": "our DFT code", "known_error": "In our tests on over 100 crystals, our DFT code's and VASP's mean charges of an element differed by 0.01 e in the median, and by about 0.3 e at most, in perchlorates, where our DFT code's match a calculation with all the electrons."}, "notes": ["Sites are numbered by element in the order of the structure's list, and are given only where an element's atoms differ by 0.05 e or more.", "A Bader charge is not an oxidation state: in a salt it's usually smaller, and in an alloy it also counts how the atoms share the space.", "Our own script averages the atoms' charges, and gives any maximum of the density on a bond between two like atoms of a non-metal or metalloid to those atoms.", "Electrons between the atoms, as in an electride, count as an atom's unless the density has a maximum there."], "values": {"mean_charges_e": {"La": 1.55, "Pd": -0.65, "Ge": -0.06}, "charges_of_unlike_sites_e": {"La1": 1.47, "La2": 1.59, "Pd1": -0.58, "Pd2": -0.89, "Pd3": -0.54}, "mean_basin_volumes_Å3": {"La": 20.6, "Pd": 21.0, "Ge": 16.8}}, "structure": {"cell": {"a": 4.166, "c": 27.953}, "sites": [["La", "2a", 0, 0, 0], ["La", "4e", 0, 0, 0.1743], ["Pd", "2b", 0, 0, 0.5], ["Pd", "4e", 0, 0, 0.2821], ["Pd", "8g", 0, 0.5, 0.0778], ["Ge", "4e", 0, 0, 0.3741]], "relaxed_in": "r²SCAN", "starting_structure": "a calculated one from the Alexandria database"}, "ground_state": {"method": "r²SCAN", "program": "our DFT code", "energy_above_hull_meV_per_atom": 97, "magnetic_order": "none"}, "run_times": {"this_property": ["Our DFT code, r²SCAN single point with Bader charges (12 atoms, 400 k-points): 31 s on 4 vCPUs (AMD EPYC)."]}}